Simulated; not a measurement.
{"formula": "Li2B4O7", "space_group": "I4_1cd", "property": "relaxed structure and ground state", "method": {"name": "optB86b-vdW", "program": "VASP 6.6.1", "in_general": "The crystal is relaxed with density functional theory in VASP, a plane-wave PAW code, using optB86b-vdW, a nonlocal van der Waals functional, with spin. DFT starts from a learned potential's guess (PET-MAD or PET-OMat) where that lies near the starting structure, and from the starting structure too where the guess goes far. A few collinear magnetic orders are tried wherever a moment survives, and the relaxation keeps the starting symmetry unless such an order lowers it. All this is at 0 K, for perfectly ordered crystals, without zero-point energy, spin–orbit coupling or a Hubbard U. VASP gives the energies, forces and stresses, and our own optimiser moves the atoms and the cell, with the stress corrected for the finite cutoff."}, "values": {"volume_Å3_per_atom": 8.9, "density_g_per_cm3": 2.43, "formation_energy_eV_per_atom": -2.539, "band_gap_eV": 6.09, "least_direct_gap_eV": 6.16, "magnetic_order": "none"}, "structure": {"cell": {"a": 9.463, "c": 10.34}, "sites": [["Li", "16b", 0.1499, 0.166, 0], ["B", "16b", 0.055, 0.1122, 0.7343], ["B", "16b", 0.0888, 0.332, 0.6036], ["O", "8a", 0, 0, 0.1521], ["O", "16b", 0.0553, 0.342, 0.0835], ["O", "16b", 0.0652, 0.1796, 0.309], ["O", "16b", 0.1412, 0.218, 0.6682]], "relaxed_in": "optB86b-vdW", "starting_structure": "a measured one from the Crystallography Open Database", "before_relaxation": {"space_group": "I4_1cd", "cell": {"a": 9.479, "c": 10.29}, "sites": [["Li", "16b", 0.1497, 0.1651, 0], ["B", "16b", 0.0537, 0.1125, 0.7316], ["B", "16b", 0.0861, 0.3319, 0.5999], ["O", "8a", 0, 0, 0.1492], ["O", "16b", 0.0568, 0.3438, 0.0803], ["O", "16b", 0.0671, 0.1776, 0.3054], ["O", "16b", 0.1372, 0.2183, 0.6645]]}}, "measured": ["Measured at an unlisted temperature: a = 9.479 Å and c = 10.290 Å (Muradyan et al., Kristallografiya 34, 1400, 1989; COD 1511473). The relaxed volume is 0.1% larger. In the measured cell, the relaxed fractional coordinates put every atom within 0.04 Å of its measured place."], "notes_on_the_results": {"notes": ["Relaxed Li₂B₄O₇: space group I4_1cd, 52 atoms in the primitive cell, 8.90 Å³ per atom, 2.43 g/cm³", "Neighbours: Li has 7 O (4 at 1.97 to 2.11 and 3 at 2.64 to 2.85 Å) [3 more O at 3.28 to 3.30 Å]. B1 has 4 O (2 at 1.46, 1 at 1.51 and 1 at 1.52 Å). B2 has 3 O (1 at 1.36 and 2 at 1.38 Å). O1 has 2 B at 1.46 Å (109° apart) and 2 Li at 2.64 Å. O2 has 2 B at 1.38 and 1.51 Å (120° apart) and 2 Li at 2.02 and 2.08 Å. O3 has 2 B at 1.38 and 1.52 Å (116° apart) and 2 Li at 1.97 and 2.84 Å. O4 has 2 B at 1.36 and 1.46 Å (125° apart) and 1 Li at 2.11 Å. The shortest Li–B distance is 2.67 Å and Li–Li 3.12 Å.", "Formation energy: −2.539 eV per atom, from bcc Li (space group Im-3m), α-rhombohedral B (space group R-3m) and O₂ molecules.", "Magnetism: no moments survive from a start with parallel spins.", "Band gap (optB86b-vdW): 6.09 eV, indirect, from the zone-boundary point k = (0, 0, 1) to Γ. The least direct gap is 6.16 eV, at Γ. Here k is in the reciprocal axes of the conventional cell."]}, "run_times": {"this_calculation": ["The learned potential PET-MAD, first guess at the structure, which DFT may not use (52 atoms): 11 s on 4 vCPUs (Intel Xeon).", "VASP, optB86b-vdW single point, 2 runs (52 atoms): 92 s (75 k-points) and 2.4 min (16 k-points, spin-polarised, light settings) on 32 vCPUs.", "The learned potential PET-OMat, finite-difference Hessian to precondition DFT's relaxation (52 atoms): 18 s on 4 vCPUs (AMD EPYC).", "VASP, optB86b-vdW relaxation (52 atoms, 16 k-points, 3 steps): 1.9 min on 32 vCPUs (AMD EPYC).", "VASP, optB86b-vdW single point with band energies (52 atoms, 3×3×3 k-mesh, bands at 49 k-points): 6.7 min on 32 vCPUs (Intel Xeon).", "Together these used 6.7 vCPU-hours."]}}